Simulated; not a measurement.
{"formula": "Ce2Re3Si5", "space_group": "P4/mnc", "property": "Bader charges", "method": {"name": "r²SCAN, with Bader's analysis of the density", "program": "our DFT code", "known_error": "In our tests on over 100 crystals, our DFT code's and VASP's mean charges of an element differed by 0.01 e in the median, and by about 0.3 e at most, in perchlorates, where our DFT code's match a calculation with all the electrons."}, "notes": ["Sites are numbered by element in the order of the structure's list, and are given only where an element's atoms differ by 0.05 e or more.", "A Bader charge is not an oxidation state: in a salt it's usually smaller, and in an alloy it also counts how the atoms share the space.", "Our own script averages the atoms' charges, and gives any maximum of the density on a bond between two like atoms of a non-metal or metalloid to those atoms.", "Electrons between the atoms, as in an electride, count as an atom's unless the density has a maximum there.", "The values leave out spin–orbit coupling.", "The remaining notes are on the crystal's structure and ground state.", "r²SCAN leaves the 4f electron of trivalent Ce at the Fermi level, which can make an insulator a metal. A partly filled 4f shell has several states in r²SCAN, and a calculation can end in one that is up to 0.1 eV per atom above the lowest."], "caution": "The crystal's structure or ground state is in some doubt; see the notes after the results.", "values": {"mean_charges_e": {"Ce": 1.44, "Re": -0.68, "Si": -0.17}, "charges_of_unlike_sites_e": {"Si1": -0.34, "Si2": -0.2, "Si3": -0.05}, "mean_basin_volumes_Å3": {"Ce": 18.9, "Re": 19.0, "Si": 15.0}}, "structure": {"cell": {"a": 10.997, "c": 5.611}, "sites": [["Ce", "8h", 0.0752, 0.2371, 0], ["Re", "4d", 0, 0.5, 0.25], ["Re", "8h", 0.3554, 0.6246, 0], ["Si", "4e", 0, 0, 0.2553], ["Si", "8g", 0.1726, 0.6726, 0.25], ["Si", "8h", 0.1841, 0.4768, 0]], "relaxed_in": "r²SCAN", "starting_structure": "a calculated one from the Materials Project"}, "ground_state": {"method": "r²SCAN", "program": "our DFT code", "energy_above_hull_meV_per_atom": 0, "magnetic_order": "antiferromagnetic"}, "notes_on_the_results": {"notes": ["The remaining notes are on the crystal's structure and ground state.", "DFT often gives a metal weak moments that the real one lacks, so this one's may not be real.", "Spin–orbit coupling takes the ground state's largest spin moment from 0.46 to 0.28 μB."]}, "run_times": {"this_property": ["Our DFT code, r²SCAN single point with Bader charges (40 atoms, 160 k-points, spin-polarised): 4.4 min on 16 vCPUs (AMD EPYC)."]}}